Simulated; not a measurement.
{"material": "amorphous SiO₂/largely crystalline HfO₂ with an oxide layer of 75% B and 25% Ce", "family": "dipole layers between amorphous silica and largely crystalline hafnia", "design": {"dopant": "B", "codopant": "Ce", "share": 25}, "added_cations_1e14_per_cm2": {"B": 5.44, "Ce": 1.81}, "method": "Learned potentials made this structure. NEP89 quenched the two films, and PET-MAD relaxed them, and then, with every mass set to 25 u, melted the middle of the stack at 5000 K, held it at 3200 K for 4.5 ps, cooled it to 1400 K in 9 ps and then to 100 K, and relaxed it. r²SCAN at 500 eV (PAW, Γ point, dipole correction) then relaxed it for up to 12 steps, towards 0.12 eV/Å. Atoms tagged 0 stayed where the potentials put them, and those tagged 2 moved as one body. The undoped stacks' and crystalline oxides' values were calculated beforehand in the DFT code, with the same PAW files. A threshold shift is the vacuum step of a blank, which is the same stack with a layer of HfO₂, less this stack's.", "check_against_measurements": "This method missed its check: for six elements, differences between mean shifts were 0.32 V off, where 0.25 was allowed and predicting no change gives 0.44. That supports a large change's direction, and not its size. The other quantities are unchecked. No measured shift was compared for B. No measured shift was compared for Ce.", "limits": "There is no silicon channel, gate metal or fixed charge, and the layer was put at the interface by hand. The potentials have no explicit long-range electrostatics. PET-MAD's energies favour large dipoles more than r²SCAN's do, so it probably exaggerates differences between layers. The slab's free faces can set its gap. The melt's height is fixed by an assumed volume for each oxide, which the added thickness mostly repeats.", "note": "This is one small glass. Its step scatters from glass to glass by 0.6 to 1.2 V, depending on the layer, so only the mean of many is a prediction. A state's shares are as the DFT code divides it among the atoms, and another division would give other shares.", "zero_of_the_shifts": "The blank only adds HfO₂ to HfO₂, which should shift nothing, yet its vacuum step lies 0.26 ± 0.05 V from that of the stack with no layer, for an unknown cause. So the zero of these shifts is unsure by about that much, and those from the blank were mostly more negative than the measured ones.", "threshold_shift_of_all_cells_V": {"mean": -0.508, "standard_error": 0.073, "cells": 122, "mean_from_the_stack_with_no_layer": -0.241}, "r2SCAN": {"vacuum_step_hafnia_less_silica_eV": -1.073, "slab_gap_eV": 1.387, "highest_filled_state_shares": {"O": 0.94, "Si": 0.0, "Hf": 0.03, "Ce": 0.0, "B": 0.03}, "lowest_empty_state_shares": {"O": 0.04, "Si": 0.0, "Hf": 0.0, "Ce": 0.96, "B": 0.0}, "threshold_shift_V": -0.315, "largest_force_left_eV_per_angstrom": 0.099, "dopants": {"B": {"effective_coordination_number": 2.89, "oxygen_bond_angstrom": 1.364, "share_of_its_oxygens_on_Si": 0.28, "share_of_its_oxygens_on_Hf": 0.72}, "Ce": {"effective_coordination_number": 4.86, "oxygen_bond_angstrom": 2.221, "share_of_its_oxygens_on_Si": 0.55, "share_of_its_oxygens_on_Hf": 0.36}}, "Si_O_Si_bridges": 41, "oxygens_on_one_Si": 15, "O_O_bonds": 0}, "structure_from_the_learned_potentials": {"cell_angstrom": [10.5, 10.5, 29.0], "elements": "O O O Si O O Si Si O O O O O O Si O O Si Si O O O Si O O Si Si Si Si O O O Si Si O O O O O O O O O Si O Si O O O O O O Si Si Si O Si O Si O Si O O Si O Si Si O O O O O O O Hf O O O Hf O O O Hf O O O O Hf Hf Hf O Hf Hf Hf O Hf Hf O Hf O Hf Hf O O O Hf Hf O O O O O Hf O O O Hf O O O Hf Hf O Hf O Hf Hf O O O O O O O O O Hf O O O O O O O Ce O B O O O O O B O O B O O O B O Ce B B O", "tags": "001010111011001110000110000011110101011110001100110011000111111100001100212122211211121222112121112111212212211112122212222121111112221122221212111111111111111111111", "positions_angstrom": [[1.993, 1.491, 8.875], [4.124, 2.274, 7.478], [1.795, 3.867, 19.77], [9.264, 4.665, 5.954], [8.636, 9.153, 10.112], [5.684, 2.677, 5.447], [4.601, 9.452, 9.428], [4.704, 3.712, 10.892], [7.991, 1.148, 10.222], [8.797, 4.752, 7.509], [8.93, 0.737, 14.38], [0.314, 5.795, 9.692], [2.145, 7.383, 7.938], [10.11, 0.345, 8.631], [6.714, 5.75, 10.185], [3.388, 9.96, 10.486], [3.555, 3.541, 9.737], [0.971, 0.713, 7.868], [4.201, 2.12, 5.872], [4.209, 0.537, 5.51], [8.827, 8.846, 5.964], [4.045, 3.61, 12.36], [8.632, 0.023, 9.231], [0.707, 1.694, 6.585], [6.186, 9.282, 5.943], [2.077, 8.446, 6.706], [9.853, 7.606, 6.274], [4.667, 9.713, 6.331], [7.826, 10.41, 15.209], [7.263, 8.274, 12.096], [8.203, 5.654, 10.914], [6.647, 4.769, 8.905], [0.854, 7.152, 8.903], [3.855, 3.188, 13.894], [7.365, 2.613, 7.578], [7.711, 2.875, 12.326], [4.688, 10.034, 7.92], [4.011, 7.919, 9.523], [4.507, 4.289, 15.039], [1.237, 8.246, 10.041], [2.861, 7.585, 11.91], [10.065, 7.369, 7.9], [2.804, 2.816, 5.3], [7.881, 3.848, 8.495], [5.79, 2.548, 10.587], [6.987, 1.757, 11.395], [1.689, 9.894, 7.31], [1.978, 3.761, 7.576], [5.461, 5.18, 11.032], [6.685, 7.278, 9.731], [3.549, 8.567, 6.03], [7.71, 10.076, 7.967], [7.932, 8.092, 13.547], [9.68, 4.908, 10.486], [2.926, 2.761, 8.445], [8.186, 3.61, 5.281], [1.425, 3.113, 6.191], [6.018, 9.653, 10.154], [10.186, 1.228, 15.309], [0.419, 2.257, 14.285], [7.182, 8.589, 10.543], [5.095, 2.154, 14.359], [6.274, 0.647, 12.351], [2.781, 8.392, 10.526], [9.304, 6.249, 5.537], [7.235, 2.443, 5.955], [7.643, 9.903, 6.356], [7.726, 0.898, 5.665], [9.016, 3.637, 9.659], [10.185, 4.522, 11.951], [0.268, 4.088, 5.62], [0.856, 7.983, 5.722], [8.347, 4.766, 23.667], [6.443, 10.042, 18.033], [1.803, 3.013, 23.291], [2.785, 1.794, 13.766], [8.345, 1.267, 23.662], [0.332, 10.015, 21.905], [9.718, 8.264, 22.192], [2.209, 6.956, 18.866], [4.443, 8.404, 13.451], [0.33, 3.016, 21.903], [5.933, 2.955, 16.069], [5.037, 1.975, 17.689], [9.649, 4.892, 20.039], [3.054, 10.021, 21.707], [0.737, 9.971, 19.126], [1.804, 10.014, 23.293], [1.804, 6.513, 23.286], [7.054, 6.514, 23.294], [4.253, 10.155, 15.849], [0.886, 5.528, 19.139], [4.47, 8.266, 22.189], [0.752, 8.686, 14.677], [3.098, 8.266, 23.659], [6.867, 9.645, 20.034], [1.392, 8.463, 18.012], [1.268, 6.803, 14.283], [7.05, 3.014, 23.291], [7.442, 3.036, 17.822], [5.754, 2.967, 19.398], [8.809, 8.038, 17.698], [0.655, 1.265, 23.719], [2.433, 8.476, 16.091], [3.098, 4.764, 23.657], [9.718, 1.264, 22.191], [1.28, 5.323, 15.437], [5.907, 8.268, 23.719], [5.58, 3.013, 21.901], [2.276, 9.31, 13.458], [6.959, 1.26, 19.706], [9.456, 8.569, 13.783], [8.93, 4.17, 16.76], [3.056, 6.516, 21.703], [4.945, 9.085, 19.82], [5.582, 6.516, 21.904], [4.465, 1.264, 22.191], [0.657, 4.767, 23.717], [9.905, 4.645, 15.042], [8.306, 10.015, 21.708], [7.053, 10.014, 23.291], [9.716, 4.765, 22.192], [8.348, 8.264, 23.665], [4.556, 0.153, 18.55], [0.657, 8.262, 23.718], [7.929, 1.001, 17.864], [7.962, 5.905, 19.686], [5.152, 4.519, 17.224], [4.127, 4.184, 20.054], [9.836, 1.235, 20.033], [2.176, 3.86, 14.241], [8.304, 6.514, 21.709], [0.332, 6.514, 21.897], [5.906, 4.764, 23.716], [2.902, 9.934, 17.745], [8.276, 5.977, 17.601], [4.469, 4.764, 22.187], [5.904, 1.264, 23.718], [3.051, 3.01, 21.704], [3.096, 1.266, 23.667], [0.354, 4.901, 17.345], [8.302, 3.018, 21.707], [10.141, 7.411, 19.056], [5.584, 10.016, 21.898], [4.77, 10.465, 13.699], [9.565, 2.029, 16.633], [3.155, 8.354, 13.007], [0.659, 0.021, 15.653], [7.509, 3.932, 15.336], [0.002, 7.891, 16.572], [7.756, 6.556, 13.957], [8.534, 9.758, 16.514], [4.165, 4.827, 16.354], [7.458, 7.834, 19.369], [7.018, 9.25, 14.419], [2.934, 3.624, 20.385], [4.382, 1.433, 20.087], [2.969, 5.37, 16.529], [8.887, 9.905, 18.948], [10.09, 0.07, 19.443], [6.928, 1.061, 15.944], [8.469, 4.589, 13.315], [3.227, 9.522, 16.426], [1.693, 2.55, 14.06], [6.599, 4.663, 19.964]]}, "structure_after_r2SCAN": {"cell_angstrom": [10.5, 10.5, 29.0], "elements": "O O O Si O O Si Si O O O O O O Si O O Si Si O O O Si O O Si Si Si Si O O O Si Si O O O O O O O O O Si O Si O O O O O O Si Si Si O Si O Si O Si O O Si O Si Si O O O O O O O Hf O O O Hf O O O Hf O O O O Hf Hf Hf O Hf Hf Hf O Hf Hf O Hf O Hf Hf O O O Hf Hf O O O O O Hf O O O Hf O O O Hf Hf O Hf O Hf Hf O O O O O O O O O Hf O O O O O O O Ce O B O O O O O B O O B O O O B O Ce B B O", "tags": "001010111011001110000110000011110101011110001100110011000111111100001100212122211211121222112121112111212212211112122212222121111112221122221212111111111111111111111", "positions_angstrom": [[1.993, 1.491, 8.875], [4.124, 2.274, 7.478], [2.212, 3.641, 20.019], [9.264, 4.665, 5.954], [8.668, 9.1, 10.073], [5.684, 2.677, 5.447], [4.642, 9.423, 9.425], [4.738, 3.622, 10.938], [8.034, 1.105, 10.239], [8.797, 4.752, 7.509], [9.108, 0.525, 14.51], [0.302, 5.803, 9.708], [2.145, 7.383, 7.938], [10.11, 0.345, 8.631], [6.73, 5.684, 10.265], [3.429, 9.924, 10.485], [3.58, 3.478, 9.78], [0.971, 0.713, 7.868], [4.201, 2.12, 5.872], [4.209, 0.537, 5.51], [8.827, 8.846, 5.964], [4.177, 3.444, 12.45], [8.646, -0.012, 9.228], [0.707, 1.694, 6.585], [6.186, 9.282, 5.943], [2.077, 8.446, 6.706], [9.853, 7.606, 6.274], [4.667, 9.713, 6.331], [8.003, 10.177, 15.332], [7.444, 8.231, 12.124], [8.219, 5.571, 10.987], [6.657, 4.75, 8.949], [0.854, 7.152, 8.903], [4.03, 3.031, 13.999], [7.365, 2.613, 7.578], [7.771, 2.811, 12.354], [4.688, 10.034, 7.92], [4.036, 7.893, 9.485], [4.755, 4.132, 15.09], [1.252, 8.255, 10.025], [2.847, 7.522, 11.855], [10.065, 7.369, 7.9], [2.804, 2.816, 5.3], [7.881, 3.848, 8.495], [5.838, 2.474, 10.614], [7.045, 1.696, 11.421], [1.689, 9.894, 7.31], [1.978, 3.761, 7.576], [5.467, 5.1, 11.087], [6.704, 7.214, 9.819], [3.549, 8.567, 6.03], [7.71, 10.076, 7.967], [8.094, 7.972, 13.571], [9.691, 4.873, 10.501], [2.926, 2.761, 8.445], [8.186, 3.61, 5.281], [1.425, 3.113, 6.191], [6.056, 9.59, 10.175], [10.383, 1.011, 15.409], [0.59, 2.071, 14.395], [7.238, 8.538, 10.579], [5.216, 1.951, 14.527], [6.376, 0.577, 12.389], [2.808, 8.367, 10.49], [9.304, 6.249, 5.537], [7.235, 2.443, 5.955], [7.643, 9.903, 6.356], [7.726, 0.898, 5.665], [9.032, 3.622, 9.645], [10.239, 4.449, 11.946], [0.268, 4.088, 5.62], [0.856, 7.983, 5.722], [8.779, 4.508, 23.915], [6.759, 9.807, 18.264], [2.234, 2.755, 23.539], [2.941, 1.629, 13.812], [8.776, 1.009, 23.91], [0.763, 9.756, 22.153], [10.149, 8.006, 22.44], [2.549, 6.645, 18.979], [4.642, 8.277, 13.196], [0.761, 2.758, 22.152], [6.126, 2.741, 16.213], [5.391, 1.712, 17.921], [10.045, 4.678, 20.274], [3.486, 9.763, 21.956], [1.105, 9.72, 19.194], [2.235, 9.756, 23.541], [2.235, 6.255, 23.534], [7.486, 6.256, 23.542], [4.489, 9.856, 15.833], [1.238, 5.22, 19.28], [4.901, 8.008, 22.437], [0.945, 8.466, 14.764], [3.529, 8.008, 23.907], [7.292, 9.446, 20.266], [1.728, 8.161, 18.135], [1.447, 6.596, 14.325], [7.482, 2.756, 23.539], [7.71, 2.823, 17.958], [6.157, 2.705, 19.637], [9.126, 7.807, 17.859], [1.086, 1.007, 23.967], [2.64, 8.259, 16.168], [3.529, 4.506, 23.905], [10.149, 1.006, 22.44], [1.467, 5.193, 15.584], [6.338, 8.01, 23.967], [6.011, 2.755, 22.149], [2.49, 9.128, 13.57], [7.395, 1.041, 19.894], [9.636, 8.383, 13.848], [9.162, 3.955, 16.889], [3.488, 6.258, 21.951], [5.371, 8.844, 20.085], [6.014, 6.258, 22.153], [4.896, 1.006, 22.439], [1.088, 4.509, 23.965], [10.096, 4.498, 15.17], [8.737, 9.757, 21.956], [7.484, 9.756, 23.539], [10.147, 4.507, 22.44], [8.779, 8.006, 23.913], [4.895, -0.127, 18.825], [1.088, 8.004, 23.966], [8.187, 0.775, 17.969], [8.362, 5.692, 19.928], [5.338, 4.317, 17.297], [4.548, 3.914, 20.295], [10.291, 0.928, 20.317], [2.373, 3.659, 14.45], [8.736, 6.256, 21.957], [0.764, 6.256, 22.145], [6.337, 4.506, 23.964], [3.379, 9.501, 17.892], [8.58, 5.756, 17.801], [4.9, 4.506, 22.435], [6.335, 1.006, 23.966], [3.482, 2.752, 21.952], [3.528, 1.008, 23.915], [0.628, 4.593, 17.5], [8.733, 2.76, 21.955], [10.512, 7.154, 19.167], [6.015, 9.757, 22.146], [4.858, 10.312, 13.718], [9.794, 1.797, 16.749], [3.305, 8.219, 12.942], [0.861, -0.198, 15.727], [7.72, 3.696, 15.469], [0.282, 7.604, 16.671], [7.88, 6.425, 13.953], [8.712, 9.454, 16.599], [4.404, 4.682, 16.391], [7.894, 7.638, 19.615], [7.176, 9.091, 14.466], [3.349, 3.373, 20.636], [4.8, 1.17, 20.346], [3.227, 5.285, 16.53], [9.257, 9.74, 19.034], [10.481, -0.159, 19.589], [7.137, 0.831, 16.092], [8.633, 4.443, 13.422], [3.539, 9.214, 16.514], [1.87, 2.369, 14.19], [7.038, 4.401, 20.16]]}, "run_times": ["melt and quench of 2 cells with the learned potential PET-MAD, 64 runs (165 atoms): 2,127 to 4,550 s each on 4 vCPUs (AMD EPYC, Intel Xeon).", "r²SCAN relaxation, 126 runs (165 atoms): 375 to 9,217 s each on 16 vCPUs (AMD EPYC, Intel Xeon).", "HSE06 single point, 3 runs (165 atoms): 893 to 955 s each on 16 vCPUs (Intel Xeon).", "r²SCAN relaxation, with no result as it passed its time limit: 21,604 s on 16 vCPUs (Intel Xeon)."]}